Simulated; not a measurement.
{"formula": "ScCo2Sn", "space_group": "P6_3/mmc", "property": "magnetocrystalline anisotropy and orbital moments", "method": {"name": "r²SCAN with spin–orbit coupling, in the projected form, by second variation, summed by tetrahedra, without the spins' canting", "program": "dft", "known_error": "On 20 ferromagnetic metals in our tests, given their measured structures and orders, it had the measured easy direction for 16 and the anisotropy constant within a factor of two for 10, but another order can reverse its sign. r²SCAN has no unique form for spins that can tilt. On 60 random magnets with small cells, in the DFT code but with smearing, older PAW data and coarser k-meshes, the spin–orbit part in its multicollinear form, which we trust less, differed from the projected form's by a median of 21%, and had the other sign for 6."}, "notes": ["In the calculated order, spins are parallel out to 2.25 Å, and opposed in 1/3 of the Co–Co pairs at 2.95 Å. The real crystal's pattern can be another.", "The anisotropy is for 0 K, and includes the dipolar energy. We haven't tested the orbital moments against measurements.", "The remaining notes are on the crystal's structure and ground state.", "r²SCAN puts the magnetic metals Cr, Fe and Co too low in energy beside many of their compounds, so one that has been made can seem unstable, most of all where that element is among its competing phases.", "r²SCAN can give a metal moments that are too large, or that the real one lacks, and can choose the wrong order."], "caution": "The crystal's structure or ground state is in some doubt; see the notes after the results.", "structure": {"cell": {"a": 4.393, "c": 7.506}, "sites": [["Sc", "2a", 0, 0, 0], ["Co", "4f", "1/3", "2/3", 0.6003], ["Sn", "2c", "1/3", "2/3", 0.25]], "relaxed_in": "r²SCAN", "starting_structure": "a calculated one from the Open Quantum Materials Database"}, "values": {"anisotropy_constant_MJ_per_m3": 0.13, "anisotropy_energy_meV_per_magnetic_atom": 0.026, "easy_axis": "a", "hard_axis": "[120]", "direction_is_clear_of_the_k_point_error": true, "orbital_moments_μB": {"spins along a": {"Co": 0.062}, "spins along c": {"Co": 0.056}}}, "ground_state": {"method": "r²SCAN", "program": "dft", "energy_above_hull_meV_per_atom": 58, "magnetic_order": "antiferromagnetic"}, "notes_on_the_results": {"notes": ["Spin–orbit coupling is added to the collinear state by second variation. In r²SCAN the spin moments within atomic spheres are Co ±1.35 μB.", "The easiest direction is a. Spins along c cost 0.0263 meV per magnetic atom more, and along [120], the hardest, 0.0650. The barrier between the first two is K = 0.134 MJ/m³, to within about 0.016 from the k-points and how they are summed. The order has less symmetry than the crystal, and this is for the domain whose spins are reversed by the shortest step along [110] and kept by that along a.", "In meV per magnetic atom, the energy along c less that along a is made of +0.0383 from spin–orbit coupling in second variation with smearing, −0.0039 from removing the smearing and −0.0082 from the dipolar fields between the atoms (without a sample's shape). Half the change in each element's spin–orbit energy is Sc −0.0022, Co +0.0243, Sn +0.0171. That splits what two elements cause together equally between them, and would add up to the first part if second order were exact.", "Orbital moments are means over a site's atoms, projected on orthogonalised (Löwdin) atomic orbitals, in second variation, and positive where parallel to the atom's spin.", "The dipolar part is summed over the spin density of the run without spin–orbit coupling. It leaves out each atom's field on itself, taking an atom to be all the points that lie nearest to it. With touching spheres as the atoms, it would be −0.0094 meV per magnetic atom, in place of −0.0082.", "In its projected form, r²SCAN sees the spin density only along the direction that is being tested, so a tilt of the spins away from that direction has no exchange field. Symmetry lets the spins cant when they lie along some of these directions. The projected form leaves out the energy of that canting, which can exceed the whole anisotropy, and reverse its sign.", "The finest k-mesh has 1,800 points. The directions' energies are summed on it by tetrahedra, which have no smearing but converge more slowly with the k-mesh. The density, the spin and orbital moments and the elements' shares have a Gaussian smearing of 0.1 eV. The PAW data and the cutoff, of 561 eV, are the defaults of the DFT code.", "The remaining notes are on the crystal's structure and ground state.", "The crystal lies 58 meV per atom above another structure of this formula, a measured one (COD 1524743) in space group Fm-3m.", "In its magnetic order, a distortion strains the crystal by up to 0.7% and shifts atoms by up to 0.03 Å, which is averaged out in the structure that is given."]}, "run_times": {"this_property": ["r²SCAN single point (16 atoms, 225 k-points, spin-polarised): 36 s on 8 vCPUs (Intel Xeon).", "NumPy and SciPy, dipolar sum over the spin density: 6 s on 8 vCPUs (Intel Xeon).", "r²SCAN single point with force-theorem magnetic anisotropy, continued from the converged state (16 atoms, 225 k-points, 1,800-point k-mesh for the non-self-consistent bands, spin-polarised): 6.5 min on 8 vCPUs (Intel Xeon).", "Together these used 57 vCPU-minutes."]}}